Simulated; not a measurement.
{"formula": "MgSbH", "space_group": "P2/m", "property": "relaxed structure and formation energy", "method": {"name": "r²SCAN", "program": "dft", "known_error": "On compounds other than oxides and halides in our tests, it missed measured formation enthalpies by 0.06 eV per atom and volumes by 1.6% on average. Its competing phases and elements may have used any of our builds. Put on one zero, their energies agreed within 0.13 meV per atom in nine of ten, but about one magnetic run in fifty ended in another state."}, "notes": ["A learned potential took the relaxation's first steps, and DFT finished it. No distortion of lower symmetry was looked for, except any that an order of spins or orbitals brings, so the crystal may be unstable against one.", "The values with spin–orbit coupling rest on a further run, with no atom moved. All the others leave it out.", "The hull is built from a list of measured and predicted phases of these elements, in the same method. Most of those were relaxed by a learned potential and then loosely by DFT, which in a few left the potential's cell as it was.", "The states at the Fermi level are averaged over about 0.1 eV.", "The formation energy leaves out zero-point energy, which matters with so much hydrogen.", "A label such as Mg1 counts that element's sites, in the structure's order.", "The formation energy is relative to hcp Mg, rhombohedral Sb and H₂ molecules.", "Our list of phases has no other structure of this formula, so none was compared."], "structure": {"cell": {"a": 6.318, "b": 3.13, "c": 6.215, "beta": 118.93}, "sites": [["Mg", "1a", 0, 0, 0], ["Mg", "1f", 0, 0.5, 0.5], ["Sb", "2m", 0.4642, 0, 0.7285], ["H", "2n", 0.0006, 0.5, 0.8056]], "relaxed_in": "r²SCAN", "before_relaxation": {"source": "a calculated one from the Alexandria database", "space_group": "P2/m", "cell": {"a": 6.23, "b": 3.176, "c": 6.245, "beta": 117.28}, "sites": [["Mg", "1a", 0, 0, 0], ["Mg", "1f", 0, 0.5, 0.5], ["Sb", "2m", 0.4657, 0, 0.7158], ["H", "2n", 0.0021, 0.5, 0.8064]]}}, "values": {"formation_energy_eV_per_atom": -0.212, "energy_above_hull_meV_per_atom": 76, "cohesive_energy_eV_per_atom": 2.41, "band_gap_eV": 0.0, "states_at_fermi_level_per_eV_per_atom": 0.16, "unenhanced_sommerfeld_coefficient_mJ_per_K2_per_mol_of_atoms": 0.37, "density_g_per_cm3": 4.54, "volume_Å3_per_atom": 17.93, "magnetic_order": "none", "formation_energy_with_spin_orbit_eV_per_atom": -0.212, "band_gap_with_spin_orbit_eV": 0.0, "states_at_fermi_level_with_spin_orbit_per_eV_per_atom": 0.16, "dimensions_of_bonding": 3, "is_polar": false, "nearest_neighbours_Å": {"Mg–H": 1.9, "Mg–Sb": 2.96}, "neighbours": {"Mg1": "4 H at 1.98 Å and 2 Sb at 2.96 Å (Sb–Mg–Sb 180°) [MgH₄ square, angles 75 to 105°]", "Mg2": "2 H at 1.90 Å (180° apart) and 4 Sb at 3.01 Å", "Sb": "3 Mg (1 at 2.96 and 2 at 3.01 Å) and 4 Sb (1 at 3.08, 2 at 3.13 and 1 at 3.18 Å)", "H": "3 Mg (1 at 1.90 and 2 at 1.98 Å) [HMg₃ trigonal plane]"}, "shortest_distances_of_other_pairs_Å": {"Mg–Mg": 3.13}, "lowest_mixture_of_other_formulas": [{"formula": "Mg3Sb2", "space_group": "Ia-3", "share_of_atoms": 0.556, "formation_energy_eV_per_atom": -0.517, "structure_is_from": "the Materials Project"}, {"formula": "H2", "share_of_atoms": 0.333}, {"formula": "Sb", "share_of_atoms": 0.111}], "energy_above_that_mixture_meV_per_atom": 76}, "notes_on_the_results": {"notes": ["The crystal's structure is within 0.1 Å of space group Cmmm.", "Through its 4 H, Mg1 shares edges with 2 Mg, and corners with 4 Mg (Mg–H–Mg 128°). Through its 2 H, Mg2 shares corners with 4 Mg (Mg–H–Mg 128°). That count leaves out Sb.", "The Mg₃Sb₂ in the mixture lies 21 meV per atom below its usual form, which is in space group P-3m1 (COD 1539534).", "No moments survive from a start with parallel spins."]}, "run_times": {"relaxation_and_ground_state": ["The learned potential PET-MAD, first guess at the structure, which DFT may not use (6 atoms): 12 s on 4 vCPUs (AMD EPYC).", "r²SCAN single point, 4 runs (6 atoms): from 5 s (288 k-points, light settings) to 23 s (768 k-points) on 4 vCPUs (Intel Xeon), summing to 60 s.", "r²SCAN relaxation, 2 runs (6 atoms): 10 s (768 k-points, 7 steps) and 13 s (336 k-points, 8 steps) on 16 vCPUs.", "r²SCAN single point with band energies (6 atoms, 440 k-points, bands at 542 k-points): 15 s on 16 vCPUs (Intel Xeon).", "r²SCAN single point with density of states (6 atoms, 225 k-points, 1,800-point k-mesh for the density of states): 7 s on 16 vCPUs (Intel Xeon).", "r²SCAN+SOC single point with density of states (6 atoms, 225 k-points, 1,800-point k-mesh for the density of states): 11 s on 16 vCPUs (Intel Xeon).", "Together these used 20 vCPU-minutes."]}}